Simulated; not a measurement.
{"formula": "C4H3N3O4Zn", "space_group": "Pca2_1", "property": "Bader charges", "method": {"name": "r²SCAN+rVV10, with Bader's analysis of the density", "program": "our DFT code", "known_error": "In our tests on over 100 crystals, our DFT code's and VASP's mean charges of an element differed by 0.01 e in the median, and by about 0.3 e at most, in perchlorates, where our DFT code's match a calculation with all the electrons."}, "notes": ["Sites are numbered by element in the order of the structure's list, and are given only where an element's atoms differ by 0.05 e or more.", "A Bader charge is not an oxidation state: in a salt it's usually smaller, and in an alloy it also counts how the atoms share the space.", "Our own script averages the atoms' charges, and gives any maximum of the density on a bond between two like atoms of a non-metal or metalloid to those atoms.", "The remaining notes are on the crystal's structure and ground state.", "The gap in r²SCAN+rVV10 is typically 20 to 30% too narrow, by our tests."], "values": {"mean_charges_e": {"Zn": 1.35, "C": 1.03, "O": -0.88, "N": -0.78, "H": 0.13}, "charges_of_unlike_sites_e": {"C1": 1.69, "C2": 0.47, "C3": 0.47, "C4": 1.47, "O1": -1.25, "O2": -0.5, "O3": -1.27, "O4": -0.52, "N1": 0.27, "N2": -1.31, "N3": -1.31}, "mean_basin_volumes_Å3": {"Zn": 10.3, "C": 8.6, "O": 16.3, "N": 11.8, "H": 5.9}}, "structure": {"cell": {"a": 13.982, "b": 4.546, "c": 10.662}, "sites": [["Zn", "4a", 0.1478, 0.215, 0], ["C", "4a", 0.0346, 0.7436, 0.0199], ["C", "4a", 0.1324, 0.9736, 0.7387], ["C", "4a", 0.1813, 0.9691, 0.6253], ["C", "4a", 0.2366, 0.207, 0.2591], ["O", "4a", 0.0209, 0.0171, 0.0191], ["O", "4a", 0.0876, 0.4084, 0.2557], ["O", "4a", 0.1158, 0.6333, 0.9991], ["O", "4a", 0.1766, 0.4648, 0.4224], ["N", "4a", 0.1623, 0.3701, 0.3151], ["N", "4a", 0.1853, 0.1258, 0.823], ["N", "4a", 0.2354, 0.1171, 0.1395], ["H", "4a", 0.0267, 0.4008, 0.5383], ["H", "4a", 0.064, 0.8789, 0.7621], ["H", "4a", 0.1606, 0.8716, 0.5374]], "relaxed_in": "r²SCAN+rVV10", "starting_structure": "a measured one from the Crystallography Open Database"}, "ground_state": {"method": "r²SCAN+rVV10", "program": "our DFT code", "energy_above_hull_meV_per_atom": 388, "magnetic_order": "none"}, "notes_on_the_results": {"notes": ["The basins leave out 4% of the cell, where the density is under 0.001 electrons per bohr³."]}, "run_times": {"this_property": ["Our DFT code, r²SCAN+rVV10 single point with Bader charges (60 atoms, 60 k-points): 53 s on 16 vCPUs (AMD EPYC)."]}}